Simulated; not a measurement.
{"title": "The resistivity that dilute Ti adds to VSi2", "method": "Plane-wave PAW DFT in our DFT code, at 570 eV with a Fermi–Dirac smearing of 0.1 eV. In a small cell of 72 sites, r²SCAN relaxed each defect from one or more shaken starts with no symmetry, and the lowest end was searched for lower electronic and magnetic states in each functional but LAK, which is run without spin, and only where r²SCAN finds no moment. A moment that gains under 0.01 eV is dropped. That form, and up to two within 0.2 eV of it, were then relaxed with their symmetry held in a large cell of 243 sites at the crystal's own lattice, which chose between them. The resistivity is that of a lone defect in the infinite metal, to all orders in the large cell's self-consistent potential (on 4×4×4 k-points), and is averaged over its equivalent sites and orientations. One at.% is one defect for each 100 of the crystal's atoms. PBEsol, RPBE and LAK take the same structure, scaled to their own volume of the crystal. It's the cold, dilute limit, with no phonons, clusters or Kondo effect, and with no spin–orbit coupling unless that is named.", "our tests": "In our r²SCAN tests on about ten symmetric defects in six good metals, a denser mesh or a smearing of 0.04 eV changed the resistivity by at most 2%, and a cell of half the size by at most 4% (or 5% for one very weak scatterer). On 28 impurities' places, about twice as many fresh starts of the same kinds found nothing lower by more than about 0.01 eV, but other kinds of start often did. The functionals' spread is no bound on the error. Where H, B, C, N, O, F, P, S, Cl or Ar stands for a host atom, it was also searched from farther off that site. That found a lower form or pair at about one site in five, as their records say. Other guests had that search only in a few roomy hosts. About 600 of the searched sites also had a wider search in VASP, which led to a still lower form or pair at about 4% of them, so some of the rest probably have one too.", "lab check": "This method passed its lab check on elemental metals. The main method differed from the measured residual resistivities of 67 solutes and vacancies, in 12 elemental metals, by 30% on average, where our limit for passing is 35%. The 6 vacancies were off by a factor of 1.6 on average (5 too high), and the 12 solutes in cobalt by a factor of 1.6 on average (11 too low). The worst was a magnetic solute, too low by a factor of 4.9 in r²SCAN, but within a quarter in three other functionals. The main method differed from 6 less certain values, among them Ru's only two, by a factor of 2.3 on average. We found no measurement for Rh, Ir or a compound.", "host": {"formula": "VSi2", "structure": "C40", "space group": "P6_222 (180)", "a, b and c in r²SCAN, Å": [4.529, 4.529, 6.33]}, "defects": [{"defect": "Ti on the V site", "the added resistivity in the dilute limit, in µΩ·cm per at.%, as a mean over directions": {"r²SCAN": 21.2, "PBEsol": 18.0, "RPBE": 18.6, "LAK": 23.8}, "the methods' range, as % of their mean": 28, "that resistivity along each axis, in r²SCAN": {"a": 27.7, "c": 8.23}, "that resistivity from the small cell, in r²SCAN": {"relaxed": 20.0, "with the host's atoms left on their sites": 14.8}, "the relaxed defect, in r²SCAN": {"nearest atoms' distances from it, Å (and those of their sites in the perfect crystal)": ["4 Si at 2.52 (2.49)", "4 Si at 2.62 (2.60)", "2 Si at 2.68 (2.64)", "4 V at 3.09 (3.10)"], "largest move of a host atom, Å": 0.03, "swelling of the crystal at a fixed number of sites, Å³, from the stress": 4.2, "Bader charge, e": 1.22, "host atoms' median Bader charges, e": {"V": 0.88, "Si": -0.44}}, "search": {"starts": 1}, "doubts": ["Some of these results are doubtful; see the notes after them."], "notes_on_the_results": {"doubts": ["Defects add very much in this crystal, as they do in semimetals. The value is only the slope at vanishing concentration, with the pure, cold crystal's Fermi level. A whole at.% would shift and blur the bands, and may add far less, as it may at room temperature."]}}, {"defect": "Ti on the Si site", "the added resistivity in the dilute limit, in µΩ·cm per at.%, as a mean over directions": {"r²SCAN": 46.2, "PBEsol": 44.4, "RPBE": 44.6, "LAK": 48.2}, "the methods' range, as % of their mean": 8, "that resistivity along each axis, in r²SCAN": {"a": 56.1, "c": 26.3}, "that resistivity from the small cell, in r²SCAN": {"relaxed": 45.5, "with the host's atoms left on their sites": 45.4}, "the relaxed defect, in r²SCAN": {"nearest atoms' distances from it, Å (and those of their sites in the perfect crystal)": ["2 Si at 2.54 (2.48)", "2 V at 2.57 (2.47)", "2 Si at 2.61 (2.61)", "1 V at 2.63 (2.58)", "1 Si at 2.65 (2.62)", "2 V at 2.67 (2.63)", "2 Si at 3.04 (3.09)", "2 Si at 3.05 (3.10)"], "largest move of a host atom, Å": 0.1, "distance from the site's middle, Å": 0.07, "swelling of the crystal at a fixed number of sites, Å³, from the stress": 6.0, "Bader charge, e": 1.15, "host atoms' median Bader charges, e": {"V": 0.88, "Si": -0.44}}, "search": {"starts": 1}, "doubts": ["Some of these results are doubtful; see the notes after them."], "notes_on_the_results": {"doubts": ["Defects add very much in this crystal, as they do in semimetals. The value is only the slope at vanishing concentration, with the pure, cold crystal's Fermi level. A whole at.% would shift and blur the bands, and may add far less, as it may at room temperature."]}}], "where it sits": {"about": "Each place's energy over the lowest one's, in eV, with any host atom that it replaces returned to the crystal. Vibrations are left out, and this doesn't say how much dissolves. The energies depend on the host's chemical potentials, and are given at the two outer bounds, where one of its own point defects costs nothing. A compound that forms a second phase first can stop an eV or more short of either. A functional is left out if those defects lack it, or if in it they would form by themselves. A place that is lowest at both bounds is lowest at any composition, and otherwise these don't settle it.", "at the bound that is rich in V": {"on the V site": {"r²SCAN": 0.15, "PBEsol": 0.14, "RPBE": 0.12}, "on the Si site": {"r²SCAN": 0.0, "PBEsol": 0.0, "RPBE": 0.0}}, "at the bound that is rich in Si": {"on the V site": {"r²SCAN": 0.0, "PBEsol": 0.0, "RPBE": 0.0}, "on the Si site": {"r²SCAN": 5.11, "PBEsol": 5.18, "RPBE": 4.74}}, "halfway between those": {"on the V site": {"r²SCAN": 0.0, "PBEsol": 0.0, "RPBE": 0.0}, "on the Si site": {"r²SCAN": 2.48, "PBEsol": 2.52, "RPBE": 2.31}}}, "series": ["The resistivity of Ti in place of an atom in conductors for wiring (those whose own defects typically add over 60 µΩ·cm per at.%)", "The resistivity of foreign atoms on the V site of VSi2", "The resistivity of foreign atoms on the Si site of VSi2"], "structures, in r²SCAN": {"crystal": {"primitive vectors, Å": [[4.5288, 0.0, 0.0], [-2.2644, 3.9221, 0.0], [0.0, 0.0, 6.3297]], "atoms, Å": ["V -1.1322 1.961 1.0549", "V 1.1322 1.961 5.2747", "V 2.2644 0 3.1648", "Si 2.2644 2.6445 3.1648", "Si -1.158 3.2833 5.2747", "Si 1.158 3.2833 1.0549", "Si 0 1.2775 3.1648", "Si 3.4224 0.6388 5.2747", "Si 1.1064 0.6388 1.0549"], "supercell, in primitive vectors": [[3, 0, 0], [0, 3, 0], [0, 0, 3]]}, "Ti on the V site": {"place in the crystal, Å": [-1.132, 1.961, 1.055], "nearest atoms, from there": ["Ti 0 0 0", "Si 1.15 -0.687 2.139", "Si -0.02 1.34 -2.139", "Si -1.15 0.687 2.139", "Si 0.02 -1.34 -2.139", "Si 2.254 -1.337 0.005", "Si -0.031 2.62 -0.005", "Si -2.254 1.337 0.005", "Si 0.031 -2.62 -0.005", "Si 2.319 1.339 0", "Si -2.319 -1.339 0", "V 2.256 0.004 -2.106", "V 1.132 1.952 2.106", "V -1.132 -1.952 2.106", "V -2.256 -0.004 -2.106", "Si -1.132 3.246 2.113", "Si 2.245 -2.603 -2.113", "Si -2.245 2.603 -2.113", "Si 1.132 -3.246 2.113", "Si 3.402 0.68 2.114", "Si 2.29 2.606 -2.114", "Si -3.402 -0.68 2.114", "Si -2.29 -2.606 -2.114", "Si -0.022 1.323 4.227", "Si 1.135 -0.681 -4.227", "Si 0.022 -1.323 4.227", "Si -1.135 0.681 -4.227"]}, "Ti on the Si site": {"place in the crystal, Å": [2.264, 2.645, 3.165], "nearest atoms, from there": ["Ti 0 -0.066 0", "Si -1.143 0.641 -2.157", "Si 1.143 0.641 2.157", "V -1.168 -0.694 2.199", "V 1.168 -0.694 -2.199", "Si 0 2.585 0", "V -2.301 1.291 -0.026", "V 2.301 1.291 0.026", "Si -2.268 -1.358 0.025", "Si 2.268 -1.358 -0.025", "V 0 -2.699 0", "Si -1.097 1.875 2.083", "Si 1.097 1.875 -2.083", "Si 1.123 -1.953 2.099", "Si -1.123 -1.953 -2.099", "V -1.135 3.25 -2.12", "V 1.135 3.25 2.12", "V -3.413 -0.684 -2.122", "V 3.413 -0.684 2.122", "Si -3.429 0.633 2.119", "Si 3.429 0.633 -2.119", "Si -1.169 -3.283 2.129", "Si 1.169 -3.283 -2.129", "Si -1.102 0.651 4.246", "Si 1.102 0.651 -4.246", "V -1.134 -0.686 -4.25", "V 1.134 -0.686 4.25"]}}, "run_times": ["r²SCAN relaxation of the perfect crystal in our DFT code (9 atoms): 11 s on 8 vCPUs (AMD EPYC).", "r²SCAN relaxations from several starts, without symmetry, in our DFT code, 2 runs (72 atoms): 415 to 576 s each on 16 vCPUs (Intel Xeon).", "r²SCAN search for lower electronic states in our DFT code, 2 runs (72 atoms): 345 to 383 s each on 16 vCPUs (AMD EPYC, Intel Xeon 6975P-C).", "PBEsol stresses of the perfect crystal, for its volume, in our DFT code (9 atoms): 23 s on 8 vCPUs (AMD EPYC).", "PBEsol search for lower electronic states in our DFT code, 2 runs (72 atoms): 117 to 201 s each on 16 vCPUs (AMD EPYC 9R45, Intel Xeon 6975P-C).", "RPBE stresses of the perfect crystal, for its volume, in our DFT code (9 atoms): 23 s on 8 vCPUs (AMD EPYC).", "RPBE search for lower electronic states in our DFT code, 2 runs (72 atoms): 115 to 136 s each on 16 vCPUs (AMD EPYC).", "r²SCAN relaxation in our DFT code, 2 runs (243 atoms): 478 to 567 s each on 16 vCPUs (AMD EPYC, Intel Xeon 6975P-C).", "r²SCAN residual resistivity in our DFT code, in which at least one calculation stopped for want of memory, 2 runs: 395 to 528 s each on 16 vCPUs (AMD EPYC 9R45, Intel Xeon).", "r²SCAN residual resistivity in our DFT code, 2 runs (243 atoms): 45 to 50 s each on one H100.", "PBEsol residual resistivity in our DFT code (243 atoms): 1,220 s on 16 vCPUs (Intel Xeon).", "RPBE residual resistivity in our DFT code, in which at least one calculation stopped for want of memory, 2 runs: 271 to 444 s each on 16 vCPUs (AMD EPYC, Intel Xeon).", "RPBE residual resistivity in our DFT code, 2 runs (243 atoms): 40 to 47 s each on one H100.", "LAK stresses of the perfect crystal, for its volume, in our DFT code (9 atoms): 27 s on 8 vCPUs (AMD EPYC).", "LAK residual resistivity in our DFT code, in which at least one calculation stopped for want of memory, 2 runs: 106 to 322 s each on 16 vCPUs (AMD EPYC 9755, Intel Xeon).", "LAK residual resistivity in our DFT code, 2 runs (243 atoms): 55 s each on one H100.", "r²SCAN residual resistivity in our DFT code, 4 runs (72 atoms): 270 to 684 s each on 16 vCPUs (Intel Xeon, Intel Xeon 6975P-C).", "r²SCAN single point on the perfect supercell in our DFT code, 2 runs (72 to 243 atoms): 14 to 76 s each on 16 vCPUs (AMD EPYC).", "PBEsol single point on the perfect supercell in our DFT code (243 atoms): 58 s on 16 vCPUs (AMD EPYC).", "RPBE single point on the perfect supercell in our DFT code (243 atoms): 62 s on 16 vCPUs (AMD EPYC).", "r²SCAN stresses of the perfect crystal, for its volume, in our DFT code (9 atoms): 35 s on 8 vCPUs (AMD EPYC).", "PBEsol residual resistivity in our DFT code, in which at least one calculation stopped for want of memory: 157 s on 16 vCPUs (Intel Xeon 6975P-C).", "PBEsol residual resistivity in our DFT code (243 atoms): 36 s on one H100."]}